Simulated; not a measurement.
{"formula": "WCo2Rh", "space_group": "Cmcm", "property": "magnetic moments under pressure", "method": {"name": "r²SCAN, from cells of slightly less and more volume with the shape and atoms relaxed, at 0 K", "program": "dft", "known_error": "In our tests of r²SCAN on three strongly magnetic metals, the net moment's fall with pressure was within 12% of the measured one in two of them, but three times too small in YFe₂, and in 29 crystals whose d ln m/d ln V was 1 or more, another meta-GGA found no magnetic order in half, and typically differed by a factor of two in the rest."}, "notes": ["The values leave out spin–orbit coupling.", "The remaining notes are on the crystal's structure and ground state.", "r²SCAN puts the magnetic metals Cr, Fe and Co too low in energy beside many of their compounds, so one that has been made can seem unstable, most of all where that element is among its competing phases.", "r²SCAN can give a metal moments that are too large, or that the real one lacks, and can choose the wrong order."], "values": {"log_moment_slope_with_log_volume": 2.08, "hydrostatic_bulk_modulus_GPa": 262}, "structure": {"cell": {"a": 5.315, "b": 8.937, "c": 4.208}, "sites": [["W", "4c", 0, 0.1626, 0.25], ["Co", "8g", 0.2436, 0.9209, 0.25], ["Rh", "4c", 0, 0.6616, 0.25]], "relaxed_in": "r²SCAN", "starting_structure": "a calculated one from the Open Quantum Materials Database"}, "ground_state": {"method": "r²SCAN", "program": "dft", "energy_above_hull_meV_per_atom": 64, "magnetic_order": "antiferromagnetic"}, "notes_on_the_results": {"notes": ["With 2% less and more volume (steps of 0.02 in ln V), and the shape and atoms relaxed, in the same magnetic order, the pressure changes by +5.49 and −4.99 GPa, which is a bulk modulus of 262 GPa. Each 1% of volume changes a by 0.34%, b by 0.33% and c by 0.33%.", "The integral of the spin density's size, which is 0.81 μB per atom, changes by −4.24% when squeezed and by +4.08% when stretched, so d ln m/d ln V is 2.08."]}, "run_times": {"this_property": ["r²SCAN relaxation in a fixed cell, 6 runs (16 atoms, 448 k-points, spin-polarised): from 46 s to 1.8 min (both of those: 4 steps) on 16 vCPUs (Intel Xeon), summing to 6.5 min."]}}